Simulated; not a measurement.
{"formula": "Si2NCl5", "space_group": "P2_1/c", "property": "relaxed structure and formation energy", "method": {"name": "r²SCAN+rVV10", "program": "dft", "known_error": "On crystals of molecules or chains in our tests, it missed measured formation enthalpies by 0.07 eV per atom and volumes by 3% on average. Its competing phases and elements may have used any of our builds. Put on one zero, their energies agreed within 0.13 meV per atom in nine of ten, but about one magnetic run in fifty ended in another state."}, "notes": ["A learned potential took the relaxation's first steps, and DFT finished it. No distortion of lower symmetry was looked for, except any that an order of spins or orbitals brings, so the crystal may be unstable against one.", "The hull is built from a list of measured and predicted phases of these elements, in the same method. Most of those were relaxed by a learned potential and then loosely by DFT, which in a few left the potential's cell as it was.", "The cohesive energy is relative to free atoms, and not to free molecules.", "A label such as Si1 counts that element's sites, in the structure's order.", "The formation energy is relative to diamond Si, N₂ molecules and Cl₂ molecules.", "Our list of phases has no other structure of this formula, so none was compared.", "In a crystal of molecules, the gap in r²SCAN+rVV10 was typically 35 to 45% narrower than by G₀W₀ in our tests."], "structure": {"cell": {"a": 6.342, "b": 12.579, "c": 11.019, "beta": 111.6}, "sites": [["Si", "4e", 0.0678, 0.0908, 0.4919], ["Si", "4e", 0.2939, 0.5043, 0.2731], ["N", "4e", 0.1375, 0.5071, 0.1108], ["Cl", "4e", 0.05, 0.7257, 0.9561], ["Cl", "4e", 0.0978, 0.0289, 0.8778], ["Cl", "4e", 0.3132, 0.1308, 0.4242], ["Cl", "4e", 0.4422, 0.6475, 0.3317], ["Cl", "4e", 0.469, 0.611, 0.6939]], "relaxed_in": "r²SCAN+rVV10", "before_relaxation": {"source": "a measured one from the Crystallography Open Database", "space_group": "P2_1/c", "cell": {"a": 6.475, "b": 12.875, "c": 11.292, "beta": 111.44}, "sites": [["Si", "4e", 0.0603, 0.0895, 0.4914], ["Si", "4e", 0.282, 0.5018, 0.267], ["N", "4e", 0.1281, 0.5035, 0.1099], ["Cl", "4e", 0.07, 0.7189, 0.9667], ["Cl", "4e", 0.0964, 0.0246, 0.8712], ["Cl", "4e", 0.3049, 0.1319, 0.4329], ["Cl", "4e", 0.4328, 0.6387, 0.3209], ["Cl", "4e", 0.491, 0.6108, 0.699]]}}, "values": {"formation_energy_eV_per_atom": -1.442, "energy_above_hull_meV_per_atom": 30, "cohesive_energy_eV_per_atom": 4.07, "band_gap_eV": 5.86, "gap_is_direct": false, "least_direct_gap_eV": 5.87, "density_g_per_cm3": 2.01, "volume_Å3_per_atom": 25.54, "magnetic_order": "none", "dimensions_of_bonding": 0, "is_polar": false, "nearest_neighbours_Å": {"Si–N": 1.7, "Si–Cl": 2.02}, "neighbours": {"Si1": "2 N at 1.73 Å (89° apart) and 2 Cl at 2.02 Å [SiN₂Cl₂ tetrahedron, angles 89 to 116°]", "Si2": "1 N at 1.70 Å and 3 Cl (2 at 2.02 and 1 at 2.03 Å) [SiNCl₃ tetrahedron]", "N": "3 Si (1 at 1.70 and 2 at 1.73 Å)", "Cl1, Cl2, Cl3, Cl4 and Cl5": "1 Si at 2.02 to 2.03 Å"}, "shortest_distances_of_other_pairs_Å": {"Si–Si": 2.47}, "lowest_mixture_of_other_formulas": [{"formula": "SiCl4", "space_group": "P2_1/c", "share_of_atoms": 0.625, "formation_energy_eV_per_atom": -1.5, "structure_is_from": "the Materials Project"}, {"formula": "SiNCl", "space_group": "Pca2_1", "share_of_atoms": 0.375, "formation_energy_eV_per_atom": -1.423, "structure_is_from": "Alexandria"}], "energy_above_that_mixture_meV_per_atom": 30}, "measured": ["Measured at an unlisted temperature: a = 6.475 Å, b = 12.875 Å, c = 11.292 Å and β = 111.44° (Wannagat et al., Zeitschrift für anorganische und allgemeine Chemie 572, 33, 1989; COD 1540840). The relaxed volume is 6.7% smaller. In the measured cell, the relaxed fractional coordinates put every atom within 0.17 Å of its measured place.", "Measured: volume 27.38 Å³/atom (diffraction)."], "notes_on_the_results": {"notes": ["Its volume ends 7% smaller than in the measured structure from which it began. The calculation leaves out thermal and zero-point expansion.", "Through its 2 N and 2 Cl, Si1 shares an edge with 1 Si, and corners with 2 Si (Si–N–Si 132 to 135°). Through its 1 N and 3 Cl, Si2 shares corners with 2 Si (Si–N–Si 132 to 135°).", "The strongest bonds, judged by their lengths, form separate Si₄N₂Cl₁₀ groups, and the shortest contact between those is Cl–Cl at 3.43 Å.", "The relaxed crystal is itself among the listed phases, one from the Materials Project, and the Materials Project or the COD lists a sample in its space group.", "No moments survive from a start with parallel spins.", "The band gap is indirect, from a point near k = (0.15, 0, −0.38) to Γ. At their nearest, the two edges' k-points lie 0.23 Å⁻¹ apart. The least direct gap lies at Γ. Here k is in the reciprocal axes of the conventional cell."]}, "run_times": {"relaxation_and_ground_state": ["The learned potential PET-MAD, first guess at the structure, which DFT may not use (32 atoms): 20 s on 4 vCPUs (AMD EPYC).", "r²SCAN+rVV10 single point (32 atoms, 12 k-points, spin-polarised): 49 s on 4 vCPUs (Intel Xeon 6975P-C).", "r²SCAN+rVV10 relaxation (32 atoms, 12 k-points, 9 steps): 59 s on 4 vCPUs (Intel Xeon 6975P-C).", "r²SCAN+rVV10 relaxation (32 atoms, 63 k-points, 2 steps): 12 s on 16 vCPUs (AMD EPYC).", "r²SCAN+rVV10 single point with band energies (32 atoms, 12 k-points, bands at 49 k-points): 78 s on 4 vCPUs (Intel Xeon 6975P-C).", "r²SCAN+rVV10 single point with band energies (32 atoms, 12 k-points, bands at 15 k-points): 8 s on 16 vCPUs (AMD EPYC).", "Together these used 19 vCPU-minutes."]}}